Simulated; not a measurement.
{"formula": "Sr3FeN3", "space_group": "P6_3/m", "property": "lattice thermal conductivity", "of": {"temperature_K": 300}, "method": {"name": "the phonons' Boltzmann equation with three-phonon, four-phonon and isotope scattering but none by electrons or spins, and wave-like tunnelling between branches, on forces from r²SCAN", "program": "The DFT code, phono3py 4.13 and FourPhonon 1.3, with our own scripts for the force constants", "known_error": "In our test of r²SCAN near 300 K on 44 crystals that are bonded in three dimensions, it lay typically 13% above single crystals' measured values and 50% above polycrystals', and one in ten was off by a factor of 2. None of those was a metal or a magnet, or held hydrogen."}, "notes": ["The crystal is taken as perfectly ordered, and any mixing of its elements on one kind of site, as in a solid solution, would usually lower the conductivity, and greatly if their masses differ widely.", "The conductivity is a mean over directions, for the perfect lattice as it is at 0 K, whether or not that survives to this temperature.", "The force constants were fitted to the forces in 86 randomly displaced supercells, without the long-range forces of Born charges, which need a gap.", "The forces are those of the antiferromagnetic state that was calculated, at 0 K. Heat that the spins carry is left out, and so is their scattering of phonons. That scattering would lower the lattice's part, above all where the spins are disordered.", "In r²SCAN the crystal has no gap, or one of under 0.1 eV. Heat that electrons carry, which is most of a good metal's, is left out, and so is their scattering of phonons. In our test, InAs, InSb and black phosphorus, whose calculated gaps are under 0.1 eV, came within 13% of their measured conductivities. Cu, TiC and θ-TaN came within 15% of the lattice's part in published calculations that have that scattering, but W was 4 times as high. Al was about 2 to 3.5 times as high as published even without it. TiN, HfN, TaC and NbC, which were checked for their high values, were 4 to 9 times as high as published lattice parts.", "The strongest bonds set the cubic forces' share, which says little of a loosely held atom.", "The carriers' medians are weighted by the heat that each mode carries, and that of the free path needn't be the product of the other two. These medians follow whichever modes still carry the heat, so more scattering can raise them.", "Branches are counted from the lowest at each wavevector.", "The phonons' mesh has 539 wavevectors, and a listed mode's share of the heat is that of all its equivalent wavevectors together. The modes nearest Γ also stand for the longer waves that the mesh misses, so their shares, and those of the lowest frequencies, depend on the mesh.", "Tunnelling between branches is in the conductivity, and is left out of the shares of the heat and of the medians.", "The heat capacity and the diffusivity too are the vibrations' alone.", "The supercells' electrons are smeared by 0.2 eV, which weakens any anomaly that comes from the Fermi surface.", "Wavevectors q are in the reciprocal axes of the conventional cell.", "The remaining notes are on the crystal's structure and ground state.", "r²SCAN can give a metal moments that are too large, or that the real one lacks, and can choose the wrong order."], "caution": "The crystal's structure or ground state is in some doubt; see the notes after the results.", "structure": {"cell": {"a": 7.612, "c": 5.284}, "sites": [["Sr", "6h", 0.3602, 0.0848, 0.25], ["Fe", "2c", "1/3", "2/3", 0.25], ["N", "6h", 0.1171, 0.6887, 0.25]], "relaxed_in": "r²SCAN", "starting_structure": "a calculated one from the Materials Project"}, "values": {"conductivity_W_per_m_K": 4.8, "conductivity_by_axis_W_per_m_K": {"a": 3.8, "b": 3.8, "c": 6.7}, "isotopically_pure_conductivity_W_per_m_K": 4.8, "conductivity_in_100_nm_grains_W_per_m_K": 2.8, "conductivity_by_axis_within_one_100_nm_grain_W_per_m_K": {"a": 2.2, "b": 2.2, "c": 4.0}, "frequency_below_which_heat_is_carried_in_100_nm_grains_cm-1": {"50%": 68, "90%": 135}, "percent_of_heat_by_the_lowest_three_branches_in_100_nm_grains": 66, "lattice_thermal_diffusivity_mm2_per_s": 2.6, "isochoric_heat_capacity_MJ_per_m3_K": 1.85, "heat_carriers": {"median_free_path_nm": 47, "median_speed_km_per_s": 2.7, "median_lifetime_ps": 15, "percent_of_heat_capacity_that_carries_half_the_heat": 0.63}, "frequency_below_which_heat_is_carried_cm-1": {"50%": 44, "90%": 118}, "percent_of_heat_by_frequency_cm-1": {"0 to 20": 23, "20 to 40": 20, "40 to 60": 19, "60 to 80": 15, "80 to 100": 9, "100 to 120": 4, "120 to 140": 5, "over 140": 5}, "percent_of_heat_by_branch": {"1": 37, "2": 23, "3": 19, "4": 3, "5": 3, "6": 1, "7 to 42": 14}, "modes_that_carry_the_most_heat": [{"branch": 1, "at": "q = (1/7, 0, 0)", "equivalent_wavevectors": 6, "frequency_cm-1": 20, "speed_km_per_s": 2.7, "lifetime_ps": 250, "percent_of_heat": 13.3}, {"branch": 3, "at": "q = (1/7, 0, 1/11)", "equivalent_wavevectors": 12, "frequency_cm-1": 45, "speed_km_per_s": 4.7, "lifetime_ps": 22, "percent_of_heat": 5.8}, {"branch": 1, "at": "q = (0, 0, 1/11)", "equivalent_wavevectors": 2, "frequency_cm-1": 16, "speed_km_per_s": 2.7, "lifetime_ps": 330, "percent_of_heat": 5.0}, {"branch": 2, "at": "q = (0, 0, 1/11)", "equivalent_wavevectors": 2, "frequency_cm-1": 16, "speed_km_per_s": 2.7, "lifetime_ps": 330, "percent_of_heat": 5.0}, {"branch": 1, "at": "q = (1/7, 0, 1/11)", "equivalent_wavevectors": 12, "frequency_cm-1": 25, "speed_km_per_s": 2.7, "lifetime_ps": 30, "percent_of_heat": 2.6}, {"branch": 1, "at": "q = (1/7, 1/7, 0)", "equivalent_wavevectors": 6, "frequency_cm-1": 34, "speed_km_per_s": 2.7, "lifetime_ps": 58, "percent_of_heat": 2.2}, {"branch": 3, "at": "q = (1/7, 0, 0)", "equivalent_wavevectors": 6, "frequency_cm-1": 33, "speed_km_per_s": 4.4, "lifetime_ps": 15, "percent_of_heat": 2.1}, {"branch": 3, "at": "q = (1/7, 0, 2/11)", "equivalent_wavevectors": 12, "frequency_cm-1": 68, "speed_km_per_s": 4.6, "lifetime_ps": 10, "percent_of_heat": 2.1}], "heat_capacity_weighted_anharmonic_linewidth_percent_of_frequency": 2.3, "cubic_forces_at_classical_thermal_displacements_percent_of_harmonic": 20, "four_phonon_percent_of_heat_carrying_phonons_scattering": 6, "tunnelling_percent_of_conductivity": 4}, "ground_state": {"method": "r²SCAN", "program": "dft", "energy_above_hull_meV_per_atom": 0, "magnetic_order": "antiferromagnetic"}, "notes_on_the_results": {"notes": ["The conductivity would be 7% higher without four-phonon scattering, and 1% lower in the relaxation-time approximation.", "Our own correction for the longest sound waves, which phono3py's mesh samples poorly, gives 15% of the conductivity.", "The grains' walls are taken to scatter every phonon. The conductivity in grains includes 0.17 W/(m K) of tunnelling, which was calculated again with the walls' scattering added to the modes' widths. The values by axis within one grain include tunnelling.", "Tunnelling isn't calculated again for the mean values without four-phonon scattering and with one isotope of each element, but is held at 0.17 W/(m K).", "By the fitted force constants, the lowest optical mode at Γ is 95 cm⁻¹, moving the atoms mostly perpendicular to c, with 99% of its kinetic energy on Sr; and the lowest mode of the waves that double the cell, at M, is 59 cm⁻¹, moving the atoms mostly perpendicular to c, with 80% of its kinetic energy on Sr and 12% on Fe. A mode can be low because its atoms are heavy, so these shares needn't show which atom is held most loosely.", "A separate calculation of its harmonic spectrum, by frozen waves, found no imaginary mode at its own wavevectors.", "The remaining notes are on the crystal's structure and ground state.", "The ground state's bands, in r²SCAN, touch or overlap only slightly, and that functional can close a real gap."]}, "run_times": {"this_property": ["Drawing of randomly displaced supercells: 2 s on 4 vCPUs (AMD EPYC).", "r²SCAN single point, 90 runs (spin-polarised): from 50 s (42 atoms, 3×3×3 k-mesh) to 6.3 min (70 atoms, 20 k-points) on 16 vCPUs, summing to 3.2 h.", "phono3py and FourPhonon, phonon Boltzmann transport with three-phonon scattering and randomly sampled four-phonon processes, after a fit of force constants to given forces (14 atoms, 539 three-phonon q-points): 3.2 min on 16 vCPUs (AMD EPYC).", "Together these used 51 vCPU-hours."]}}